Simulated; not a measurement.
{"property": "hyperfine couplings of a paramagnetic defect, as ESR and ENDOR would see them", "host": "diamond", "formula": "C", "defect": "S on a site of C next to S on a site of C", "symbol": "S_C–S_C", "charge": 1, "spin_S": "1/2", "method": "Every coupling is calculated by DFT, and not measured, in the plane-wave PAW program VASP 6.6.1 (a patched build), with the tensors as in Szász, Hornos, Marsman and Gali (Phys. Rev. B 88, 075202). Each is under its method's name: the screened hybrid HSE06; DD-PBE0, an unscreened hybrid with a share of 1/ε∞ = 0.173 of exact exchange (with ε∞ from r²SCAN in our DFT code); the meta-GGA r²SCAN; or the GGA PBEsol. With less exact exchange a trapped carrier tends to spread further. The cell has 216 sites, on r²SCAN's lattice from our DFT code, with the Γ point alone, a cutoff of 400 eV and the PAW files C and S_GW. The starting structure and the spin came from an earlier search over sites, shapes and spins, in r²SCAN and HSE06 in our DFT code. HSE06 relaxed it at that spin, aiming at forces under 0.05 eV/Å. Each method was then made self-consistent at that one structure and spin, from HSE06's orbitals. The contact term includes VASP's perturbative term for the core's polarisation at C, which VASP finds with a GGA's potential in every method. It leaves out the frozen core's polarisation at S. The calculation is scalar-relativistic, with no spin–orbit coupling, and so has no g shift and no orbital term. It has no vibrations either. Nuclear spins, moments and abundances are from EasySpin's table, after Stone (IAEA INDC(NDS)-0658 and 0650).", "lab_check": "For nuclei other than transition-metal guests' own, the method passed its check against 73 measured couplings of 45 centres: HSE06's median error in a coupling's size was 7%, with 65 within 30%. DD-PBE0's was 7%, r²SCAN's 10% and PBEsol's 19%. HSE06's median error in 16 measured quadrupole couplings' sizes was 8%, and 58 of 71 centres had the point group of their source's model. Signs weren't checked, and many of the measured values were read from abstracts or from others' tables. Another 8 measured centres have no finished calculation.", "known_error": "In tests in HSE06 on a few centres, the largest coupling of the atom with the most spin changed by up to 7% in a cell twice as large (5 centres, in SiC, AlN, Si₃N₄ and HfO₂), by up to 3% with a higher cutoff and finer grids (9 centres), and by under 1% when relaxed further (10). In the first two of those tests, weaker couplings changed by up to 11% and 6%. All of those were at the Γ point. For five more centres in smaller cells of InGaZnO₄, In₂O₃ and ZnO, three of them at a mean-value point, the higher cutoff and finer grids changed none by over 4%. In narrower gaps the spin reaches further, and the errors are larger: for Se⁺ in Si, in PBEsol, 512 sites on a mesh changed the nearest Si's coupling by about 20%, and a weaker one by over a factor of two. Each PAW file was tested on a few small radicals or free ions, against all-electron X2C in PySCF in the same functional, with the coupling's operator by our own code. Each isotope below has VASP's error in a for the worst test with s-like spin, and for the worst with pure p or d spin, whose a comes from polarisation alone, where there was such a test. Those errors are percentages of the all-electron HSE06 value, and a positive one lies on the side away from zero. With p or d spin, much of r²SCAN's and PBEsol's difference from HSE06 in a is this error in the core's treatment, so b and the atoms' spins compare the functionals more fairly. The field gradients weren't tested in that way. Quadrupole couplings of B, Zn, Ga, Ge and In may be somewhat off. Searching 61 defects again, with three times the random moves, found a lower state at 7 of their 183 stable charges (4%).", "definitions": "Couplings are for H = S·A·I, with the state's whole spin S, and include the sign of the isotope's magnetic moment. The isotropic part a is the contact term. The axial part b is half of the dipolar principal value of largest size, so an axial tensor has a + 2b along its axis and a − b across it. At g = 2, 28.0 MHz splits a line by 1 mT. Vzz is the electric field gradient's principal value of largest size, and η is |Vxx − Vyy|/|Vzz|. In the methods other than HSE06, b and Vzz are from the principal values whose axes lie nearest to HSE06's. An atom's spin is the net spin, in electrons, of all the space that is nearer to it than to any other atom, so a vacancy's is shared among its neighbours. The parts by angular momentum are those within its PAW sphere, which misses much of a diffuse orbital and can take in some of a neighbour's. Places are in Å from the defect's middle. They and the axes are in the Cartesian frame of the primitive cell below. A small v is a vacancy.", "structure_in_HSE06": {"in_words": "One S lies on a 4-fold site of C, with 3 C at 1.67 to 1.73 Å and 1 S at 1.70 Å. One S lies on a 4-fold site of C, with 3 C at 1.67 to 1.73 Å and 1 S at 1.70 Å. Those two atoms are 1.70 Å apart.", "atoms_as_element_x_y_z_spin": ["S 0.39 -0.53 -0.53 0.21", "S -0.39 0.53 0.53 0.21", "C -0.49 -1.54 -1.54 0.00", "C 0.49 1.54 1.54 0.00", "C 1.43 0.49 -1.46 0.09", "C -1.43 1.46 -0.49 0.09", "C -1.43 -0.49 1.46 0.09", "C 1.43 -1.46 0.49 0.09"]}, "spin_on_all_atoms_by_element": {"HSE06": {"C": 0.58, "S": 0.42}, "DD-PBE0": {"C": 0.58, "S": 0.41}, "r²SCAN": {"C": 0.58, "S": 0.41}, "PBEsol": {"C": 0.6, "S": 0.4}}, "isotopes": {"³³S": {"I": "3/2", "γ/2π_MHz/T": 3.272, "Q_barn": -0.0678, "natural_abundance_percent": 0.76, "tests_on_radicals": {"with s-like spin": {"all_electron_a_in_HSE06_MHz": 230, "VASP's_error_percent": {"HSE06": 1, "r²SCAN": -3, "PBEsol": 3}}, "with pure p spin": {"all_electron_a_in_HSE06_MHz": 34.3, "VASP's_error_percent": {"HSE06": -1, "r²SCAN": -18, "PBEsol": 18}}, "VASP's_error_in_b_in_HSE06_percent": 0}}, "¹³C": {"I": "1/2", "γ/2π_MHz/T": 10.708, "natural_abundance_percent": 1.07, "tests_on_radicals": {"with s-like spin": {"all_electron_a_in_HSE06_MHz": 288, "VASP's_error_percent": {"HSE06": 1, "r²SCAN": 9, "PBEsol": 5}}, "with pure p spin": {"all_electron_a_in_HSE06_MHz": 83.2, "VASP's_error_percent": {"HSE06": 5, "r²SCAN": 40, "PBEsol": 19}}, "VASP's_error_in_b_in_HSE06_percent": 3}}}, "about_the_shells": "No symmetry was imposed on the runs. The approximate point group has those of the crystal's operations that keep the nearby atoms within 0.07 Å (0.2 Å in a flexible network, if its bonds match), and the main spins and their couplings within 15%, in HSE06 or on a mesh if one was run. Spins and tensors are averaged over it, since the supercell and its k-point often have less symmetry than the defect. Where they split like nuclei by more than that, the group found is too low. A shell is the nuclei of one element that lie about as far from the defect's middle and whose principal values match within about 5% of the largest, by symmetry or by chance. Its values are their mean, and its place, neighbours and axis are those of one of them. Only the defect's own atoms, those with the most spin and the most strongly coupled are given, and none that lies nearly as close to the defect's image in the next cell. The values are for one frozen structure, whose spin can be gathered on fewer atoms than ESR finds. A real centre that hops or tunnels between like distortions shows their average, and one on another of the host's sites may differ.", "approximate_point_group": "C2h", "shells": [{"nucleus": "³³S", "count": 2, "role": "the defect's own and the one with the most spin in HSE06", "place_Å": "0.39 -0.53 -0.53", "neighbours": "3 C at 1.67 to 1.73 Å and 1 S at 1.70 Å", "spin_on_each_atom": {"HSE06": 0.21, "DD-PBE0": 0.208, "r²SCAN": 0.208, "PBEsol": 0.198}, "spin_in_its_sphere_in_HSE06": {"s": -0.001, "p": 0.036, "d": 0.127}, "isotropic_a_MHz": {"HSE06": -11.6, "DD-PBE0": -9.68, "r²SCAN": -5.59, "PBEsol": -1.02}, "axial_b_MHz": {"HSE06": 7.93, "DD-PBE0": 7.98, "r²SCAN": 8.25, "PBEsol": 7.78}, "principal_values_in_HSE06_MHz": [-22.8, -16.3, 4.25], "axis_of_b_in_HSE06": "0.00 0.71 -0.71", "quadrupole_coupling_eQVzz/h_MHz": {"HSE06": 11.3, "DD-PBE0": 11.2, "r²SCAN": 11.1, "PBEsol": 10.5}, "η_in_HSE06": 0.51}, {"nucleus": "¹³C", "count": 4, "place_Å": "1.43 0.49 -1.46", "from_the_nearest_atom_with_the_most_spin_Å": 1.73, "neighbours": "3 C at 1.51 to 1.55 Å and 1 S at 1.73 Å", "spin_on_each_atom": {"HSE06": 0.091, "DD-PBE0": 0.089, "r²SCAN": 0.09, "PBEsol": 0.085}, "spin_in_its_sphere_in_HSE06": {"s": 0.015, "p": 0.049}, "isotropic_a_MHz": {"HSE06": 106, "DD-PBE0": 104, "r²SCAN": 111, "PBEsol": 98.7}, "core's_part_of_a_in_HSE06_MHz": -8.68, "axial_b_MHz": {"HSE06": 9.76, "DD-PBE0": 9.66, "r²SCAN": 9.88, "PBEsol": 8.96}, "principal_values_in_HSE06_MHz": [126, 97.1, 96.0], "axis_of_b_in_HSE06": "0.66 0.56 -0.50"}, {"nucleus": "¹³C", "count": 4, "place_Å": "-2.27 0.46 2.28", "from_the_nearest_atom_with_the_most_spin_Å": 2.56, "neighbours": "4 C at 1.51 to 1.56 Å", "spin_on_each_atom": {"HSE06": 0.013, "DD-PBE0": 0.013, "r²SCAN": 0.013, "PBEsol": 0.013}, "spin_in_its_sphere_in_HSE06": {"s": 0.001, "p": 0.005}, "isotropic_a_MHz": {"HSE06": 9.91, "DD-PBE0": 9.59, "r²SCAN": 9.84, "PBEsol": 8.96}, "core's_part_of_a_in_HSE06_MHz": -0.93, "axial_b_MHz": {"HSE06": 1.65, "DD-PBE0": 1.64, "r²SCAN": 1.71, "PBEsol": 1.58}, "principal_values_in_HSE06_MHz": [13.2, 8.3, 8.21], "axis_of_b_in_HSE06": "-0.51 0.56 0.66"}, {"nucleus": "¹³C", "count": 4, "place_Å": "1.35 -3.16 -1.36", "from_the_nearest_atom_with_the_most_spin_Å": 2.91, "neighbours": "4 C at 1.52 to 1.56 Å", "spin_on_each_atom": {"HSE06": 0.003, "DD-PBE0": 0.003, "r²SCAN": 0.004, "PBEsol": 0.004}, "spin_in_its_sphere_in_HSE06": {"s": 0.001, "p": 0.001}, "isotropic_a_MHz": {"HSE06": 11.1, "DD-PBE0": 11.6, "r²SCAN": 12.6, "PBEsol": 13.9}, "core's_part_of_a_in_HSE06_MHz": 0.1, "axial_b_MHz": {"HSE06": 0.48, "DD-PBE0": 0.49, "r²SCAN": 0.51, "PBEsol": 0.49}, "principal_values_in_HSE06_MHz": [12.1, 10.8, 10.6], "axis_of_b_in_HSE06": "-0.13 0.93 0.33"}, {"nucleus": "¹³C", "count": 4, "place_Å": "-2.23 -1.34 0.44", "from_the_nearest_atom_with_the_most_spin_Å": 2.62, "neighbours": "4 C at 1.54 to 1.58 Å", "spin_on_each_atom": {"HSE06": 0.002, "DD-PBE0": 0.002, "r²SCAN": 0.001, "PBEsol": 0.004}, "spin_in_its_sphere_in_HSE06": {"s": 0.001, "p": -0.001}, "isotropic_a_MHz": {"HSE06": 7.87, "DD-PBE0": 8.51, "r²SCAN": 7.65, "PBEsol": 11.3}, "core's_part_of_a_in_HSE06_MHz": 0.44, "axial_b_MHz": {"HSE06": 0.54, "DD-PBE0": 0.53, "r²SCAN": 0.55, "PBEsol": 0.51}, "principal_values_in_HSE06_MHz": [8.94, 7.75, 6.92], "axis_of_b_in_HSE06": "0.87 0.43 -0.23"}, {"nucleus": "¹³C", "count": 4, "place_Å": "3.14 -3.14 0.44", "from_the_nearest_atom_with_the_most_spin_Å": 3.91, "neighbours": "4 C at 1.52 to 1.55 Å", "spin_on_each_atom": {"HSE06": 0.006, "DD-PBE0": 0.007, "r²SCAN": 0.007, "PBEsol": 0.007}, "spin_in_its_sphere_in_HSE06": {"s": 0.001, "p": 0.002}, "isotropic_a_MHz": {"HSE06": 6.88, "DD-PBE0": 6.77, "r²SCAN": 7.19, "PBEsol": 6.46}, "core's_part_of_a_in_HSE06_MHz": -0.37, "axial_b_MHz": {"HSE06": 0.69, "DD-PBE0": 0.69, "r²SCAN": 0.72, "PBEsol": 0.66}, "principal_values_in_HSE06_MHz": [8.26, 6.22, 6.16], "axis_of_b_in_HSE06": "0.58 -0.53 0.62"}, {"nucleus": "¹³C", "count": 4, "place_Å": "0.45 1.34 -2.26", "from_the_nearest_atom_with_the_most_spin_Å": 2.55, "neighbours": "4 C at 1.53 to 1.57 Å", "spin_on_each_atom": {"HSE06": 0.004, "DD-PBE0": 0.004, "r²SCAN": 0.004, "PBEsol": 0.005}, "spin_in_its_sphere_in_HSE06": {"s": 0.001, "p": -0.002}, "isotropic_a_MHz": {"HSE06": 6.46, "DD-PBE0": 6.79, "r²SCAN": 7.05, "PBEsol": 7.92}, "core's_part_of_a_in_HSE06_MHz": 0.58, "axial_b_MHz": {"HSE06": 0.7, "DD-PBE0": 0.69, "r²SCAN": 0.7, "PBEsol": 0.63}, "principal_values_in_HSE06_MHz": [7.86, 5.95, 5.55], "axis_of_b_in_HSE06": "-0.11 -0.57 0.82"}, {"nucleus": "¹³C", "count": 2, "place_Å": "-0.49 -1.54 -1.54", "from_the_nearest_atom_with_the_most_spin_Å": 1.67, "neighbours": "3 C at 1.47 to 1.55 Å and 1 S at 1.67 Å", "spin_on_each_atom": {"HSE06": 0.004, "DD-PBE0": 0.004, "r²SCAN": 0.004, "PBEsol": 0.006}, "spin_in_its_sphere_in_HSE06": {"s": -0.001}, "isotropic_a_MHz": {"HSE06": -4.93, "DD-PBE0": -4.6, "r²SCAN": -5.89, "PBEsol": -3.55}, "core's_part_of_a_in_HSE06_MHz": -0.18, "axial_b_MHz": {"HSE06": -0.88, "DD-PBE0": -0.87, "r²SCAN": -0.99, "PBEsol": -0.85}, "principal_values_in_HSE06_MHz": [-6.7, -4.49, -3.61], "axis_of_b_in_HSE06": "0.99 0.08 0.08"}], "agreement_between_methods": {"about": "Each is against HSE06. The overlap is 1 − Σ|s − s′|/Σ(|s| + |s′|) over all atoms, and is 1 where their spins are the same. The counts and the mean are over the shells above that have a principal value of 5 MHz or more in HSE06, and the mean is of the changes' sizes, in the principal value whose axis lies nearest to that of HSE06's largest.", "DD-PBE0": {"overlap_of_the_atoms'_spins": 0.99, "shells_with_the_same_sign_of_a": "8 of 8", "same_strongest_shell": true, "mean_change_in_the_largest_principal_value_percent": 4}, "r²SCAN": {"overlap_of_the_atoms'_spins": 0.99, "shells_with_the_same_sign_of_a": "8 of 8", "same_strongest_shell": true, "mean_change_in_the_largest_principal_value_percent": 8}, "PBEsol": {"overlap_of_the_atoms'_spins": 0.95, "shells_with_the_same_sign_of_a": "8 of 8", "same_strongest_shell": true, "mean_change_in_the_largest_principal_value_percent": 21}}, "host_crystal": {"space_group": "Fd-3m", "primitive_cell_Å": ["0.0000 1.7799 -1.7799", "-1.7799 -1.7799 0.0000", "0.0000 1.7799 1.7799"], "supercell_matrix": [[-3, 0, 3], [-3, 0, -3], [-3, -6, -3]], "nearest_image_Å": 10.7}, "run_times": ["a rough start in PBEsol or PBEsol+U, an HSE06 relaxation, and the couplings in HSE06 and then in the three other methods, in VASP (216 atoms): 2,416 s on 16 vCPUs (AMD EPYC)."]}